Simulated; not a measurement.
{"step": "Mo(PhEt)* → Mo(cyclo[C(CHCH3)CHCHCHCHCH])* + H*", "abbreviations": {"PhEt": "ethylbenzene, C8H10"}, "face": "Mo(321)", "about": "Part of a network of reactions for the thermal atomic layer deposition of Mo on itself. The slab was cut from the crystal at rev-vdW-DF2's lattice (a = 3.149 Å), and is 8.2 Å thick, with its lowest 45% of atoms held. It has narrow (110) terraces, between close-packed steps. In rev-vdW-DF2's tests of this slab with Cl, CO and an adatom, a finer k-mesh than the energies' moved an energy of adsorption by up to 0.02 eV (0.9%), a wider cell (where the site was the same) by 0.010 eV (0.5%), and more held layers by 0.007 eV (0.4%), where the percentages are of those energies' mean size.", "method": "Plane-wave PAW DFT in our DFT code. rev-vdW-DF2 made the structures and vibrations, from starts that learned potentials proposed, and r²SCAN+rVV10, optB88-vdW and RPBE are single points on those structures. optB88-vdW is close kin to rev-vdW-DF2, so their agreement shows little, and RPBE has no dispersion, so it binds large fragments too weakly. A star marks what is adsorbed. Each fragment is alone in its cell on a clean face, where a film that grows is crowded and rough. Energies are electronic, with no zero-point energy unless they say so. The slab is Mo66, with its lowest 30 atoms held, in a cell of 1.11 nm² by 27.5 Å, with a dipole correction. Its k-mesh is 2×2 shifted for structures and 3×3 for energies, which are extrapolated from a Gaussian smearing of 0.2 eV. Each energy had a search for lower electronic states. rev-vdW-DF2's also tested for a magnet, and the other methods have spin only where it found one. Wavenumbers are with the slab held still, so by the reduced mass the stretch of a bond to one of its atoms is too low, by up to about half where that atom is much the lighter. Reactants and products are each at their lowest found, and apart, from runs that aren't among those timed here. Atoms count as bonded within 1.22 times the sum of their covalent radii plus 0.1 Å, and hollows of different stacking aren't told apart.", "search": "The learned potential PET-MAD began 18 scans and 40 guesses with the bonds half made, and refined the lowest, which it also tried at 24 other places. Another learned potential climbed from 32 copies of the lowest tops. DFT tried 4 of the lowest paths, and a lower one may exist. Moves between sites and conformers are taken to be faster than the step. One calculator jumped between all these structures, which is the likely cause of any warning on its trajectory's energy.", "known_errors": ["Against 15 barriers of small molecules on Ru, Rh, Ir and NiAl, derived from measurements (three are those of functionals that match molecular beams, one of them RPBE), the mean absolute error was 0.41 eV (46% of the mean size) in rev-vdW-DF2, 0.50 (55%) in r²SCAN+rVV10, 0.35 (39%) in optB88-vdW and 0.16 (18%) in RPBE. On average rev-vdW-DF2 put the 7 from the gas 0.56 eV (77%) too low, the 5 splittings on the surface 0.29 eV (31%) too low and the 3 recombinations 0.28 eV (22%) too high. In rev-vdW-DF2, 29 differences between them of over 0.2 eV (0.87 on average) were 58% off, and 86% had the right sign. So rev-vdW-DF2 missed our pass mark (0.2 eV and 25%, with differences under 50% off and 85% right in sign). RPBE met it. Trends between faces are barely tested. No measured case had a halogen, a precursor or a large ligand, or was on Mo or a silicide.", "In all 26 whole reactions that were checked against tabulated enthalpies (of metal halides, carbonyls and RuO₄), all four methods put the way from the gaseous precursor to the film too far uphill, by a mean 1.6 to 1.9 eV a molecule (47% to 57% of the mean size). Their spread doesn't show this error, and how it's shared among the steps is unknown.", "A random 162 steps were searched again on PET-MAD alone, about three times as hard and from another seed. In rev-vdW-DF2 its top was over 0.1 eV lower (about 14% of a typical barrier) in 24, and that much higher in 11. Only 10 of the lower ones were converged saddles that lead to the products, and those were at most 0.5 eV lower.", "As a test of the program alone, VASP made r²SCAN+rVV10 single points on the same structures for 1099 steps of smaller fragments without spin. Its barriers differed from our DFT code's by a mean 0.004 eV (0.6% of their mean size), and by at most 0.03."], "outcome": "The top is a saddle that was converged on DFT's forces, with a negative curvature along its mode. DFT relaxations from its two sides gave the structures before and after it. Those could stop at 0.05 eV/Å, so either may be a shelf and no true minimum.", "top_above_the_reactants_eV": {"rev-vdW-DF2": 0.34, "r²SCAN+rVV10": 0.43, "optB88-vdW": 0.27, "RPBE": 0.1, "range": "0.33 eV, 116% of their mean size (0.16 eV without RPBE)"}, "reaction_energy_eV": {"rev-vdW-DF2": -0.58, "r²SCAN+rVV10": -0.63, "optB88-vdW": -0.69, "RPBE": -0.88, "range": "0.30 eV, 43% of their mean size (0.11 eV without RPBE)", "signs": "agree"}, "rates": {"about": "By transition-state theory, at kT/h over the highest in free energy of the top and the two sides, with no tunnelling, diffusion or count of equivalent paths. Where two fragments meet, a constant is per site, and is to be multiplied by both coverages. The adsorbate's atoms vibrate harmonically on a rigid slab, with imaginary modes and those under 50 cm⁻¹ raised to that, which understates the entropy of what is loosely bound.", "°C": [200, 300, 400], "forward": {"rev-vdW-DF2_zero_point_change_to_the_top_eV": -0.05, "rev-vdW-DF2_prefactor_over_the_top_at_300_°C_per_s": "1.4e+13", "log10_rate_constant_per_s": {"rev-vdW-DF2": [10.0, 10.6, 11.0], "r²SCAN+rVV10": [9.1, 9.8, 10.4], "optB88-vdW": [10.7, 11.2, 11.6], "RPBE": [12.5, 12.7, 12.8], "range": [3.4, 2.9, 2.4], "range_without_RPBE": [1.6, 1.4, 1.2]}}, "backward": {"rev-vdW-DF2_zero_point_change_to_the_top_eV": -0.04, "rev-vdW-DF2_prefactor_over_the_top_at_300_°C_per_s": "1.0e+13", "log10_rate_constant_per_s": {"rev-vdW-DF2": [3.5, 5.2, 6.4], "r²SCAN+rVV10": [2.0, 4.0, 5.4], "optB88-vdW": [3.1, 4.9, 6.1], "RPBE": [2.8, 4.6, 5.9], "range": [1.5, 1.2, 1.0], "range_without_RPBE": [1.5, 1.2, 1.0]}}}, "in_rev-vdW-DF2": {"apart": {"Mo(PhEt)*": "Mo to 6 Mo; C to 1 Mo (×3); H to 1 Mo; C to 2 Mo (×4)", "Mo(cyclo[C(CHCH3)CHCHCHCHCH])*": "Mo to 6 Mo; C to 2 Mo; C to 1 Mo", "H*": "H to 2 Mo"}, "along_the_path": {"before": {"eV_against_the_top_on_the_structures_mesh": -0.14, "parting_C6–H8_Å": 1.17, "bonded": "Mo to 6 Mo; C to 1 Mo (×5)"}, "top": {"eV_against_the_top_on_the_structures_mesh": 0.0, "parting_C6–H8_Å": 1.49, "bonded": "Mo to 6 Mo; C to 1 Mo (×5)"}, "after": {"eV_against_the_top_on_the_structures_mesh": -0.38, "parting_C6–H8_Å": 2.43, "bonded": "Mo to 6 Mo; H to 1 Mo; C to 1 Mo (×5)"}}, "at_the_top": {"bonds_to_the_slab_Å": {"Mo1–Mo(s)": [2.46, 2.63, 2.73, 2.95, 2.98, 3.02], "C10–Mo(s)": [2.67], "C12–Mo(s)": [2.25], "C14–Mo(s)": [2.64], "C16–Mo(s)": [2.27], "C18–Mo(s)": [2.44]}, "own_bonds_Å": {"Mo1–C6": 2.35, "C2–C6": 1.51, "Mo1–H8": 1.84, "Mo1–C9": 2.26, "C6–C9": 1.45, "Mo1–C10": 2.42, "C9–C10": 1.44, "C10–C12": 1.46, "C12–C14": 1.44, "C14–C16": 1.43, "C9–C18": 1.45, "C16–C18": 1.42}, "bader_charge_e": -0.55, "bader_charges_e": {"Mo1": 0.36, "C2": 0.03, "C6": -0.1, "C9": -0.11, "C10": -0.19, "C12": -0.19, "C14": -0.14, "C16": -0.15, "C18": -0.15}, "work_function_eV": {"clean": 4.45, "with_it": 3.67}, "d_band_centre_of_the_bonded_atoms_when_clean_eV": -0.2, "largest_move_of_a_slab_atom_Å": 0.18, "wavenumbers_cm-1": "828i 56 77 97 122 130 156 181 203 218 233 268 312 396 405 449 516 543 563 644 670 704 706 737 775 794 865 911 951 968 977 1019 1069 1092 1101 1114 1193 1257 1318 1338 1357 1364 1387 1410 1428 1432 1444 1602 2921 2979 3000 3009 3028 3061 3066 3079 3090", "structure_Å": "Mo1 0.00 0.00 0.75; C2 1.12 0.99 3.49; H3 1.65 1.94 3.33; H4 1.75 0.19 3.07; H5 1.03 0.82 4.58; C6 -0.25 1.05 2.85; H7 -0.82 1.95 3.12; H8 -0.05 1.68 1.51; C9 -1.09 -0.13 2.73; C10 -0.54 -1.46 2.61; H11 0.45 -1.67 3.04; C12 -1.41 -2.60 2.37; H13 -1.11 -3.59 2.70; C14 -2.81 -2.35 2.11; H15 -3.49 -3.21 2.09; C16 -3.37 -1.05 2.30; H17 -4.45 -0.95 2.45; C18 -2.50 0.07 2.44; H19 -2.91 1.06 2.64; Mo(s) -0.90 0.18 -1.53; Mo(s) 1.15 -1.70 -1.40; Mo(s) 2.08 0.71 -0.69; Mo(s) 0.08 2.59 -0.67; Mo(s) -2.88 -0.62 0.12; Mo(s) -0.90 -2.51 0.18"}}, "notes_on_the_results": {"doubts": ["Mo(PhEt)* has a ring that lies on the slab, and holds its Mo by only one carbon, so it's well on the way to splitting."]}, "run_times": ["a search for a fragment's poses with the learned potential PET-MAD (85 atoms): 613 s on 16 vCPUs (AMD EPYC).", "a search for a step's saddles with the learned potential PET-MAD (85 atoms): 974 s on 16 vCPUs (AMD EPYC).", "rev-vdW-DF2 search for a saddle and its ends in our DFT code, with the learned potential PET-MAD choosing the steps, 2 runs (85 atoms): 1,430 to 3,092 s each on 16 vCPUs (Intel Xeon).", "rev-vdW-DF2 relaxation of a slab in our DFT code (66 atoms): 29 s on 16 vCPUs (AMD EPYC).", "rev-vdW-DF2 single point on a slab in our DFT code, with a search for lower electronic states, 3 runs (66 to 85 atoms): 27 to 443 s each on 16 vCPUs (AMD EPYC).", "r²SCAN+rVV10 single point on a slab in our DFT code, with a search for lower electronic states, 2 runs (66 to 85 atoms): 172 to 185 s each on 16 vCPUs (AMD EPYC).", "optB88-vdW single point on a slab in our DFT code, with a search for lower electronic states, 2 runs (66 to 85 atoms): 40 to 73 s each on 16 vCPUs (AMD EPYC).", "RPBE single point on a slab in our DFT code, with a search for lower electronic states, 2 runs (66 to 85 atoms): 35 to 55 s each on 16 vCPUs (AMD EPYC).", "searches for saddles and their ends with a learned potential, and not DFT (85 atoms): 26 s on one shared H100.", "rev-vdW-DF2 force constants of an adsorbate by finite differences in our DFT code, 4 runs (85 atoms): 409 to 588 s each on 16 vCPUs (AMD EPYC)."]}